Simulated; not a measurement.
{"layers_of": "iPr-dad", "formula": "C8H16N2", "series": "Only the coverage changes.", "abbreviations": {"iPr-dad": "1,4-diisopropyl-1,4-diazabutadiene, C8H16N2"}, "face": "CoAl(110)", "about": "Part of a network of reactions for the thermal atomic layer deposition of CoAl on itself. The slab was cut from the crystal at rev-vdW-DF2's lattice (a = 2.839 Å), and is 6.2 Å thick, with its lowest 50% of atoms held and Al and Co outermost. It's the face that NiAl and RhAl have lowest in rev-vdW-DF2, and its surface energy is 5% above that of CoAl's own lowest, (210), at the middle of the film's range of chemical potentials. In rev-vdW-DF2's tests of this slab with Cl, CO and an adatom, a finer k-mesh than the energies' moved an energy of adsorption by up to 0.02 eV (0.8%), a wider cell (where the site was the same) by 0.006 eV (0.3%), and more held layers by 0.04 eV (1.9%), where the percentages are of those energies' mean size. The clean slab has no moment in rev-vdW-DF2, but r²SCAN+rVV10 has a magnetic state that is 41 meV an atom lower, which isn't used.", "method": "Plane-wave PAW DFT in our DFT code. rev-vdW-DF2 made the structures and vibrations, from starts that learned potentials proposed, and r²SCAN+rVV10, optB88-vdW and RPBE are single points on those structures. optB88-vdW is close kin to rev-vdW-DF2, so their agreement shows little. RPBE has no dispersion, so it binds large fragments too weakly, to the slab and to each other. A star marks what is adsorbed. Energies are electronic, with no zero-point energy unless they say so. PET-MAD ran with D3 dispersion. The slab is Al56Co56, with its lowest 56 atoms held, in a cell of 1.60 nm² by 27.5 Å, with a dipole correction. Its k-mesh is 2×2 shifted for structures and 2×2 shifted for energies, which are extrapolated from a Gaussian smearing of 0.2 eV. Each energy had a search for lower electronic states. rev-vdW-DF2's also tested for a magnet, and the other methods have spin only where it found one. Each layer is the lowest that was found with every copy whole and touching the slab, and with no atom of the slab over about 1.8 Å from its site. It has to repeat with the cell, so an order that doesn't fit is missed. Copies may not come within bonding distance, of about 1.25 single bonds, except by metal, Si or B atoms, or as bare P. Nothing here tests a layer against breaking up, or against a compound of the film. The cell holds only a few copies, and some counts can't pack evenly in it. So where the binding jumps, and by how much, depends on the cell as well as on the ligand. ", "known_errors": ["Against 9 binding energies of H, O and small molecules on Ru, Rh and Ir, derived from measurements, the mean absolute error was 0.33 eV (29% of the mean size) in rev-vdW-DF2, 0.49 (43%) in r²SCAN+rVV10, 0.33 (29%) in optB88-vdW and 0.29 (25%) in RPBE. In rev-vdW-DF2, all of them were too strong. RPBE's error is mostly that of NH₃ and two alkanes, which it binds too weakly or not at all. In rev-vdW-DF2, 7 differences between them of over 0.2 eV (0.61 on average) were 25% off, and 100% had the right sign. So rev-vdW-DF2 missed our pass mark (0.2 eV and 25%, with differences under 50% off and 85% right in sign). Trends between faces are barely tested. No measured case had a halogen, a precursor or a large ligand, or was on Mo or a compound.", "Against the 7 densest layers seen in vacuum on Ru and Rh, the mean absolute error was 0.10 of a layer (17% of the mean size) in rev-vdW-DF2, 0.14 (23%) in r²SCAN+rVV10, 0.10 (17%) in optB88-vdW and 0.08 (14%) in RPBE. Ours end where one more molecule binds by under 30 kT, partly at assumed temperatures, and Cl's and Br's were 56% and 31% too dense in rev-vdW-DF2, though slow sticking may limit the measured ones. Against 2 measured falls of binding with coverage on Ru, the mean absolute error was 0.18 eV (41% of the mean size) in rev-vdW-DF2, 0.15 (34%) in r²SCAN+rVV10, 0.18 (40%) in optB88-vdW and 0.07 (16%) in RPBE. So rev-vdW-DF2 met our pass mark (20% in the layers, and 0.2 eV and 50% in the falls). No measured case was of a large ligand, or on Mo or a compound.", "For 42 random fragments and faces, a search twice as long from another seed differed by 0.010 eV a copy on average over 216 counts (4% of their mean change with coverage), and 0.24 at worst, where no atom of the slab had moved by over 0.8 Å. Where one had, it was 0.037 eV a copy on average over 69 counts (11% of their mean change with coverage), and 0.23 at worst.", "In 54 random cases with no spin in the narrower cells, VASP's r²SCAN+rVV10 gave the changes in a copy's mean energy with coverage within 0.011 eV of this program's on average (2.4% of their mean size), and 0.05 eV at worst."], "search": "At each count the learned potential PET-MAD began 48 to 96 relaxations, of ordered and random arrangements and of changes to the lowest. Another learned potential also ranked the lowest, with short anneals. DFT relaxed up to 5 of each count, and a lower one may exist.", "reaction": "iPr-dad(g) → iPr-dad*", "how_to_read": "A further copy's energy is the mean for those added since the row before. Structures have z from the clean slab's highest atom, and leave out H. Distances between copies leave out H.", "clean_face_in_rev-vdW-DF2": {"sides_Å": [[13.91, 0.0], [-4.64, 11.47]], "repeats_of_its_smallest_cell": 14, "work_function_eV": 5.01, "highest_atoms_Å": "Al 6.95 9.83 -2.12; Al 9.27 6.56 -2.12; Al 11.59 3.28 -2.12; Al 4.64 8.19 -2.12; Al 6.95 4.92 -2.12; Al 9.27 1.64 -2.12; Al 0.00 9.83 -2.12; Al 2.32 6.56 -2.12; Al 4.64 3.28 -2.12; Al 2.32 11.47 -2.12; Al -2.32 8.19 -2.12; Al 0.00 4.92 -2.12; Al 2.32 1.64 -2.12; Al 9.27 11.47 -2.12; Co 6.95 7.38 -2.14; Co 9.27 4.10 -2.14; Co 11.59 0.82 -2.14; Co 4.64 5.74 -2.14; Co 6.95 2.46 -2.14; Co 4.64 10.65 -2.14; Co 0.00 7.37 -2.14; Co 2.32 4.10 -2.14; Co 4.64 0.82 -2.14; Co 2.32 9.01 -2.14; Co 11.59 5.74 -2.14; Co 0.00 2.46 -2.14; Co -2.32 10.65 -2.14; Co 9.27 9.01 -2.14; Al 8.11 8.19 0.00; Al 10.43 4.92 0.00; Al 12.75 1.64 0.00; Al 5.79 6.56 0.00; Al 8.11 3.28 0.00; Al 10.43 0.00 0.00; Al 1.16 8.19 0.00; Al 3.48 4.92 0.00; Al 5.79 1.64 0.00; Al 3.48 9.83 0.00; Al -1.16 6.56 0.00; Al 1.16 3.28 0.00; Al 3.48 0.00 0.00; Al -3.48 9.83 0.00; Co 5.79 9.01 -0.19; Co 8.11 5.74 -0.19; Co 10.43 2.46 -0.19; Co 3.48 7.37 -0.19; Co 5.79 4.10 -0.19; Co 8.11 0.82 -0.19; Co -1.16 9.01 -0.19; Co 1.16 5.74 -0.19; Co 3.48 2.46 -0.19; Co 1.16 10.65 -0.19; Co 10.43 7.38 -0.19; Co -1.16 4.10 -0.19; Co 1.16 0.82 -0.19; Co 8.11 10.65 -0.19"}, "layers": [{"copies": 1, "per_nm²": 0.6, "each_further_copy_eV": {"rev-vdW-DF2": -3.12, "r²SCAN+rVV10": -3.46, "optB88-vdW": -3.07, "RPBE": -0.78, "range": "2.68 eV, 103% of their mean size (0.39 eV without RPBE)", "signs": "agree"}, "in_rev-vdW-DF2": {"copies_by_their_bonds": {"C to 1 Al and 1 Co; C to 1 Co; N to 1 Al and 1 Co (×2)": 1}, "bonds_to_the_slab_Å": {"C–Al": "2.54", "C–Co": "1.99 to 2.00", "N–Al": "1.98 to 2.01", "N–Co": "2.04 to 2.07"}, "mean_bader_charge_e": -1.65, "work_function_eV": 4.22, "largest_move_of_a_slab_atom_Å": 0.22, "structure_Å": "C 3.85 12.35 3.41; C 2.60 12.97 2.79; C 1.43 13.02 3.77; N 2.18 12.31 1.52; C 1.85 10.91 1.58; C 0.45 10.46 1.57; N 0.11 9.06 1.61; C -0.37 8.64 2.96; C -1.03 7.28 2.99; C 0.81 8.67 3.95"}}, {"copies": 2, "per_nm²": 1.3, "each_further_copy_eV": {"rev-vdW-DF2": -3.21, "r²SCAN+rVV10": -3.54, "optB88-vdW": -3.23, "RPBE": -0.69, "range": "2.85 eV, 107% of their mean size (0.33 eV without RPBE)", "signs": "agree"}, "mean_of_all_copies_eV": {"rev-vdW-DF2": -3.16, "r²SCAN+rVV10": -3.5, "optB88-vdW": -3.15, "RPBE": -0.74}, "in_rev-vdW-DF2": {"copies_by_their_bonds": {"C to 1 Co (×2); N to 1 Al and 1 Co (×2)": 1, "C to 1 Al and 1 Co; C to 1 Co; N to 1 Al and 1 Co (×2)": 1}, "bonds_to_the_slab_Å": {"C–Al": "2.54", "C–Co": "1.99 to 2.00", "N–Al": "1.97 to 2.01", "N–Co": "2.05 to 2.08"}, "to_the_nearest_other_copy_Å": "3.85", "mean_bader_charge_e": -1.68, "work_function_eV": 3.76, "largest_move_of_a_slab_atom_Å": 0.24, "structure_Å": "C 0.74 0.76 3.41; C 2.03 0.18 2.82; C 3.18 0.21 3.83; N 2.44 0.83 1.54; C 2.77 2.24 1.59; C 4.16 2.69 1.60; N 4.49 4.10 1.54; C 4.88 4.77 2.81; C 3.71 4.79 3.79; C 6.14 4.18 3.45; C 7.80 0.71 3.45; C 9.03 0.10 2.79; C 10.22 0.04 3.75; N 9.42 0.79 1.52; C 9.75 2.19 1.60; C 11.15 2.64 1.57; N 11.50 4.04 1.62; C 11.99 4.44 2.98; C 12.68 5.79 3.01; C 10.83 4.41 3.98"}}, {"copies": 3, "per_nm²": 1.9, "each_further_copy_eV": {"rev-vdW-DF2": -1.93, "r²SCAN+rVV10": -2.49, "optB88-vdW": -2.05, "RPBE": 1.67, "range": "4.16 eV, 204% of their mean size (0.56 eV without RPBE)", "signs": "differ, but only by RPBE's"}, "mean_of_all_copies_eV": {"rev-vdW-DF2": -2.75, "r²SCAN+rVV10": -3.16, "optB88-vdW": -2.78, "RPBE": 0.06}, "in_rev-vdW-DF2": {"copies_by_their_bonds": {"C to 1 Al and 1 Co; C to 1 Co; N to 1 Al and 1 Co; N to 2 Al and 1 Co": 1, "C to 1 Al and 1 Co; C to 1 Co; N to 1 Al; N to 1 Al and 1 Co": 1, "C to 1 Al and 1 Co; C to 1 Co; N to 1 Al and 1 Co (×2)": 1}, "bonds_to_the_slab_Å": {"C–Al": "2.26 to 2.49", "C–Co": "1.99 to 2.03", "N–Al": "1.89 to 2.14", "N–Co": "1.98 to 2.27"}, "to_the_nearest_other_copy_Å": "3.34 to 3.59", "mean_bader_charge_e": -1.75, "work_function_eV": 3.34, "largest_move_of_a_slab_atom_Å": 0.4, "structure_Å": "C 6.80 7.90 3.92; C 5.96 8.44 2.77; C 5.01 9.52 3.28; N 6.78 8.86 1.59; C 7.50 10.08 1.74; C 8.95 10.04 1.56; N 9.59 8.69 1.48; C 10.06 8.32 2.85; C 10.13 6.82 3.07; C 11.40 8.99 3.17; C 6.35 4.11 3.43; C 5.18 4.80 2.75; C 4.09 5.18 3.74; N 4.66 4.07 1.55; C 3.76 2.97 1.76; C 4.00 1.53 1.63; N 5.31 0.90 1.54; C 5.92 0.59 2.85; C 5.60 -0.83 3.30; C 7.42 0.83 2.82; C -3.69 2.85 3.55; C -2.70 1.93 2.84; C -1.53 1.58 3.76; N -2.20 2.48 1.55; C -1.82 3.86 1.58; C -0.41 4.25 1.54; N -0.04 5.65 1.63; C 0.57 5.93 2.96; C 1.16 7.32 3.06; C -0.43 5.72 4.11"}}, {"copies": 4, "per_nm²": 2.5, "each_further_copy_eV": {"rev-vdW-DF2": 1.05, "r²SCAN+rVV10": 0.51, "optB88-vdW": 1.07, "RPBE": 5.22, "range": "4.71 eV, 240% of their mean size (0.56 eV without RPBE)", "signs": "agree"}, "mean_of_all_copies_eV": {"rev-vdW-DF2": -1.8, "r²SCAN+rVV10": -2.25, "optB88-vdW": -1.82, "RPBE": 1.35}, "in_rev-vdW-DF2": {"copies_by_their_bonds": {"C to 1 Al and 1 Co; C to 1 Co; N to 1 Al and 1 Co (×2)": 2, "C to 1 Co; C to 2 Al and 1 Co; N to 1 Al and 1 Co; N to 1 Co": 1, "C to 1 Al and 1 Co (×2); N to 1 Al and 1 Co (×2)": 1}, "bonds_to_the_slab_Å": {"C–Al": "2.28 to 2.53", "C–Co": "1.97 to 2.08", "N–Al": "1.91 to 2.26", "N–Co": "1.90 to 2.15"}, "to_the_nearest_other_copy_Å": "2.97 to 3.12", "mean_bader_charge_e": -1.64, "work_function_eV": 3.09, "moment_of_the_cell_μB": 1.37, "largest_move_of_a_slab_atom_Å": 0.24, "structure_Å": "C 2.77 7.46 3.26; C 4.20 7.07 2.94; C 5.10 7.57 4.07; N 4.69 7.49 1.60; C 4.99 8.90 1.52; C 6.38 9.35 1.62; N 6.73 10.75 1.59; C 7.20 11.42 2.85; C 6.46 12.73 3.04; C 7.10 10.60 4.14; C -2.47 4.35 3.30; C -1.01 3.97 3.12; C -0.24 4.40 4.39; N -0.47 4.42 1.81; C 0.71 5.19 1.82; C 2.03 4.62 1.53; N 2.18 3.16 1.39; C 1.88 2.47 2.67; C 2.91 2.76 3.75; C 1.71 0.98 2.54; C 3.66 11.13 3.75; C 2.81 12.23 3.15; C 1.66 12.46 4.16; N 2.31 12.04 1.75; C 1.82 10.72 1.58; C 0.39 10.43 1.54; N -0.01 9.07 1.66; C -0.77 8.87 2.94; C -0.82 7.44 3.39; C -0.24 9.68 4.13; C 5.75 4.34 3.64; C 6.89 3.67 2.90; C 8.14 3.72 3.78; N 7.18 4.21 1.56; C 7.52 5.60 1.56; C 8.92 6.03 1.51; N 9.19 7.44 1.54; C 9.83 7.91 2.80; C 9.87 9.42 2.85; C 9.16 7.36 4.06"}}, {"copies": 5, "per_nm²": 3.1, "each_further_copy_eV": {"rev-vdW-DF2": 6.52, "r²SCAN+rVV10": 6.43, "optB88-vdW": 6.26, "RPBE": 9.67, "range": "3.41 eV, 47% of their mean size (0.26 eV without RPBE)", "signs": "agree"}, "mean_of_all_copies_eV": {"rev-vdW-DF2": -0.14, "r²SCAN+rVV10": -0.51, "optB88-vdW": -0.2, "RPBE": 3.02}, "in_rev-vdW-DF2": {"copies_by_their_bonds": {"C to 1 Al and 1 Co (×2); N to 1 Al and 1 Co (×2)": 1, "C to 1 Al and 1 Co; C to 1 Co; N to 1 Al and 1 Co; N to 2 Al and 1 Co": 1, "C to 1 Al and 1 Co (×2); N to 1 Al; N to 1 Al and 1 Co": 1, "C to 1 Co; N to 1 Co": 1, "C to 1 Al and 1 Co; H to 1 Co (×2); N to 1 Al": 1}, "bonds_to_the_slab_Å": {"C–Al": "2.15 to 2.54", "C–Co": "1.95 to 2.16", "H–Co": "1.67 to 1.72", "N–Al": "1.95 to 2.10", "N–Co": "1.92 to 2.20"}, "to_the_nearest_other_copy_Å": "2.87 to 3.00", "mean_bader_charge_e": -1.41, "work_function_eV": 3.35, "moment_of_the_cell_μB": 2.33, "largest_move_of_a_slab_atom_Å": 0.55, "structure_Å": "C 8.34 8.11 3.88; C 8.00 7.02 2.86; C 8.47 5.71 3.41; N 8.55 7.26 1.50; C 9.88 7.79 1.51; C 11.02 6.92 1.53; N 12.33 7.48 1.69; C 12.74 7.36 3.13; C 13.80 8.35 3.51; C 11.61 7.56 4.13; C 11.15 2.22 2.96; C 9.93 3.07 2.74; C 9.01 2.95 3.96; N 9.29 2.66 1.48; C 8.63 1.42 1.62; C 7.22 1.48 1.40; N 6.55 2.80 1.34; C 5.76 2.94 2.60; C 4.37 2.45 2.30; C 5.74 4.30 3.23; C 2.77 7.65 3.09; C 4.08 6.94 2.85; C 4.98 7.22 4.07; N 4.68 7.35 1.55; C 4.87 8.76 1.49; C 6.20 9.32 1.60; N 6.35 10.67 2.08; C 6.34 10.54 3.59; C 7.46 11.15 4.43; C 5.00 10.77 4.28; C 3.15 3.94 6.07; C 2.59 4.96 5.07; C 1.35 5.62 5.71; N 2.51 4.27 3.79; C 1.95 4.38 2.64; C 0.89 5.20 1.96; N -0.34 4.38 2.12; C -0.46 4.06 3.61; C -1.72 4.49 4.39; C 0.02 2.68 4.07; C 1.48 10.36 6.16; C 1.57 11.63 5.31; C 1.34 12.87 6.17; N 0.59 11.59 4.22; C 0.98 11.04 3.12; C 0.21 10.79 1.92; N -1.19 10.86 1.79; C -2.09 11.47 2.81; C -2.37 10.88 4.21; C -3.45 11.71 2.19"}}], "denser_layers": "The search stopped once further copies bound over 3.5 eV more weakly than a lone one on PET-MAD. Beyond 3 in the cell further copies are unbound against iPr-dad(g) in every method, so those rows are forced packings. A real layer may saturate well before that.", "lower_structures": ["In rev-vdW-DF2, with 5 in the cell, a start in which a copy rose out of contact with the slab ended 5.86 eV a cell lower, so that layer is at best metastable."], "whether_the_methods_agree_on_further_copies": {"margin_eV": 0.05, "on_each_member's_sign": {"agree": 4, "disagree": 1}, "on_each_pair's_order": {"agree": 9, "disagree": 1}}, "notes_on_the_results": {"doubts": ["The layer of 4 has a moment, but r²SCAN+rVV10 would make the whole slab a magnet. So that method ran without spin, and its energy includes rev-vdW-DF2's change with spin, of -0.02 eV.", "The layer of 5 has a moment, but r²SCAN+rVV10 would make the whole slab a magnet. So that method ran without spin, and its energy includes rev-vdW-DF2's change with spin, of -0.09 eV."]}, "run_times": ["a search for a fragment's layers with the learned potential PET-MAD (268 atoms): 5,210 s on 16 vCPUs (AMD EPYC).", "anneals by molecular dynamics, and relaxations with a learned potential, and not DFT, 5 runs (138 to 242 atoms): 124 to 151 s each on one shared H100.", "relaxations with a learned potential, and not DFT, 5 runs (138 to 242 atoms): 2 to 7 s each on one shared H100.", "rev-vdW-DF2 relaxation of a slab in our DFT code, 22 runs (112 to 242 atoms): 87 to 1,532 s each on 16 vCPUs (AMD EPYC, Intel Xeon).", "rev-vdW-DF2 single point on a slab in our DFT code, with a search for lower electronic states, 9 runs (112 to 242 atoms): 52 to 2,826 s each on 16 vCPUs (AMD EPYC).", "r²SCAN+rVV10 single point on a slab in our DFT code, with a search for lower electronic states, 6 runs (112 to 242 atoms): 199 to 347 s each on 16 vCPUs (AMD EPYC).", "optB88-vdW single point on a slab in our DFT code, with a search for lower electronic states, 5 runs (112 to 216 atoms): 51 to 1,414 s each on 16 vCPUs (AMD EPYC).", "RPBE single point on a slab in our DFT code, with a search for lower electronic states, 5 runs (112 to 216 atoms): 45 to 973 s each on 16 vCPUs (AMD EPYC).", "rev-vdW-DF2 relaxation of a slab in our DFT code (242 atoms): 1,326 s on 32 vCPUs (AMD EPYC).", "rev-vdW-DF2 single point on a slab in our DFT code, with a search for lower electronic states (242 atoms): 1,237 s on 32 vCPUs (AMD EPYC).", "optB88-vdW single point on a slab in our DFT code, with a search for lower electronic states (242 atoms): 702 s on 32 vCPUs (AMD EPYC).", "RPBE single point on a slab in our DFT code, with a search for lower electronic states (242 atoms): 1,103 s on 32 vCPUs (AMD EPYC)."]}